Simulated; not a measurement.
{"formula": "La3RhSn", "space_group": "Pnma", "property": "electric field gradients and quadrupole couplings", "method": {"name": "r²SCAN", "program": "dft", "known_error": "In our tests on 74 crystals, 83 quadrupole couplings of various elements lay typically 10% from the measured ones, and within 25% four times in five, though small ones can be far off."}, "notes": ["The gradients are for atoms at rest. Vzz is the tensor's principal value of largest size. A coupling is the size of eQVzz/h, for the isotope's tabulated quadrupole moment Q (Stone, IAEA, INDC(NDS)-0833, 2021). A site's number counts its element's sites in the structure's order.", "Spin–orbit coupling is left out, which can move the gradients at and beside Sn. In our tests it moved some heavy elements' by next to nothing, and Bi's in Bi₂Se₃ by over half."], "caution": "Some of these results are doubtful; see the notes after them.", "structure": {"cell": {"a": 8.469, "b": 4.737, "c": 15.312}, "sites": [["La", "4c", 0.0274, 0.25, 0.1068], ["La", "4c", 0.1439, 0.25, 0.5091], ["La", "4c", 0.3092, 0.25, 0.7868], ["Rh", "4c", 0.1699, 0.25, 0.9396], ["Sn", "4c", 0.4113, 0.25, 0.1752]], "relaxed_in": "r²SCAN", "starting_structure": "a calculated one from the Alexandria database"}, "values": {"sites": {"La1": {"Vzz_1e21_V_per_m2": 4.6, "asymmetry": 0.88, "Vzz_axis": "along b", "isotope": "139La", "quadrupole_coupling_size_MHz": 22.9, "highest_NQR_line_MHz": 4.51}, "La2": {"Vzz_1e21_V_per_m2": 14.7, "asymmetry": 0.45, "Vzz_axis": "along a", "isotope": "139La", "quadrupole_coupling_size_MHz": 73.1, "highest_NQR_line_MHz": 15.3}, "La3": {"Vzz_1e21_V_per_m2": 18.1, "asymmetry": 0.18, "Vzz_axis": "towards a neighbouring Rh", "isotope": "139La", "quadrupole_coupling_size_MHz": 90.4, "highest_NQR_line_MHz": 19.3}, "Rh": {"Vzz_1e21_V_per_m2": 14.2, "asymmetry": 0.49}, "Sn": {"Vzz_1e21_V_per_m2": -2.44, "asymmetry": 0.92}}}, "ground_state": {"method": "r²SCAN", "program": "dft", "energy_above_hull_meV_per_atom": 4, "magnetic_order": "none"}, "notes_on_the_results": {"notes": ["At Rh and Sn, a coarser mesh of k-points may change the gradient by up to a quarter, or by 0.04 × 10²¹ V/m² where it is small.", "Where the asymmetry is near 1, Vzz's sign and axis say little."]}, "run_times": {"this_property": ["r²SCAN single point with electric field gradients, 2 runs (20 atoms): 23 s (162 k-points) and 37 s (300 k-points) on 16 vCPUs (AMD EPYC)."]}}